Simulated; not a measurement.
{"formula": "ScWN3", "space_group": "P2_1/m", "property": "point defect", "of": {"defect": "interstitial N"}, "method": {"name": "DD-RSH-CAM supercell at one k-point, with the atoms held where r²SCAN left them after a search in PBEsol, and corrected for its size", "program": "VASP 6.6.1, with our DFT code for the band gap and the permittivities, and pydefect 0.10.1 for the correction"}, "notes": ["Charges from +3 to −3 were calculated, in a supercell of 80 atoms whose images lie 10.6 Å apart. There, at one mean-value k-point, away from Γ, VASP relaxed 25 defect structures with PBEsol, and then, with r²SCAN, the best at each charge that the defect held. A relaxation stops, often at its first step in the second functional, once it is predicted to gain under 4 meV more in the first or 8 meV in the second, and that gain is counted. One that runs out of steps may have up to 50 meV left. The size correction (after Kumagai and Oba) uses a static permittivity of 14 to 24 by axis.", "Each charge's spin was chosen at a k-point that splits degenerate levels, and in PBEsol unless another came close there, so a higher one may be the true one. Only its likeliest places were calculated, so a lower one may have been missed. Only the nearest neighbours are listed, so longer bonds may be left out.", "The remaining notes are on the crystal's structure and ground state.", "The gap in r²SCAN is typically 20 to 30% too narrow, by our tests."], "caution": "Some of these results are doubtful; see the notes after them.", "values": {"host_band_gap_eV": 2.9, "stable_charges": [3, 1, 0, -1, -3], "further_charges_may_be_stable": true, "transition_levels": [{"charges": "+3/+1", "above_valence_band_eV": 1.23, "below_conduction_band_eV": 1.67}, {"charges": "+1/0", "above_valence_band_eV": 1.73, "below_conduction_band_eV": 1.17}, {"charges": "0/-1", "above_valence_band_eV": 2.66, "below_conduction_band_eV": 0.24}, {"charges": "-1/-3", "above_valence_band_eV": 2.86, "below_conduction_band_eV": 0.04}]}, "structure": {"cell": {"a": 5.319, "b": 3.466, "c": 7.907, "beta": 107.91}, "sites": [["Sc", "2e", 0.0291, 0.25, 0.3276], ["W", "2e", 0.4823, 0.25, 0.8165], ["N", "2e", 0.2062, 0.25, 0.606], ["N", "2e", 0.6291, 0.25, 0.1129], ["N", "2e", 0.783, 0.25, 0.759]], "relaxed_in": "r²SCAN", "starting_structure": "a calculated one from the Open Quantum Materials Database"}, "ground_state": {"method": "r²SCAN", "program": "our DFT code", "energy_above_hull_meV_per_atom": 4, "magnetic_order": "none"}, "notes_on_the_results": {"notes": ["VASP then ran DD-RSH-CAM on seven of the defect's structures and on the perfect cell, with the atoms held. Those are the states that were stable in r²SCAN or might become so, and the hybrid hasn't tested any other charge. The valence-band top is the perfect cell's highest level, moved by r²SCAN's step from its k-point to the true top, and the gap of 2.9 eV is DD-RSH-CAM's by our DFT code. These values leave out spin–orbit coupling, which hardly changes the ground state's gap. DD-RSH-CAM's share of exact exchange falls from 100% at short range to 13% at long range, which is the inverse of the crystal's electronic permittivity, and is half way between at 0.4 Å. Where a band edge is made of d levels whose shell isn't full, DD-RSH-CAM's gap can be far too wide: by 1 to 3 eV in the monoxides from MnO to NiO (Liu et al., 2020, J. Phys.: Condens. Matter 32, 015502). In our tests it is 0.7 eV too wide in TiO₂, whose shell is empty, and in LiCoO₂, whose cobalt has no moment, it is 6.5 eV where HSE06 gives 4.2.", "As the Fermi level rises through the gap, the defect's charge goes from +3 to +1, then 0, then −1, then −3. (+3/+1) lies 1.23 eV above the valence-band top and 1.67 eV below the conduction-band bottom. It takes more than one electron at once, but there the charge +2 lies 0.08 eV higher, so near that a negative U isn't shown. (+1/0) lies 1.73 eV above the valence-band top and 1.17 eV below the conduction-band bottom. (0/−1) lies 2.66 eV above the valence-band top and 0.24 eV below the conduction-band bottom. (−1/−3) lies 2.86 eV above the valence-band top and 0.04 eV below the conduction-band bottom. It takes more than one electron at once (negative U), and there the charge −2 lies 0.73 eV higher.", "Counting from the valence-band top, the study from r²SCAN's energies, in HSE06's gap of 2.6 eV, has (+3/+1) at 1.00 eV; (+1/0) at 1.52 eV; (0/−1) at 2.28 eV; (−1/−3) at 2.46 eV. That puts (+3/+1) 1.58 eV, (+1/0) 1.07 eV, (0/−1) 0.31 eV and (−1/−3) 0.12 eV below HSE06's conduction-band bottom.", "At a charge of −3, it has 2 W at 2.00 Å, 1 Sc at 2.06 Å and 2 N at 2.42 Å. At a charge of −1, it has 1 N at 1.41 Å. At a charge of 0, with one unpaired electron and 75% of the atoms' spin on two N, it has 1 N at 1.36 Å, and one N atom has moved 0.8 Å away from it. At a charge of +1, it has 1 N at 1.23 Å. At a charge of +3, it has 1 N at 1.14 Å.", "At a charge of +3, DD-RSH-CAM leaves a force of 2.7 eV/Å, net of any in the perfect cell, on an atom, so that state might gain up to some tenths of an eV by relaxing.", "That near the conduction-band bottom, and at so high a charge, (−1/−3) may not lie in the gap at all, given the error of the correction for the cell's size. The search stops at a charge of +3, though the defect has more electrons to lose. So a level may be missing where the Fermi level is low."], "on_the_method": {"known_error": "This sort of defect wasn't checked systematically, but donors' levels deeper than 0.1 eV were 0.4 eV from measured ones on average, and anion vacancies' 0.2 eV."}}, "run_times": {"this_property": ["Our DFT code, r²SCAN DFPT permittivity and Born charges with their ground state (10 atoms, 120 k-points, further k-points of its own for the field's response): 16 s on 16 vCPUs (AMD EPYC).", "Our DFT code, RPA@r²SCAN dielectric matrix at one q-point with its ground state (10 atoms, 4 k-points, 1,245 empty bands, 150 eV screening cutoff): 15 s on 16 vCPUs (AMD EPYC).", "Our DFT code, DD-RSH-CAM single point (10 atoms, 72 k-points): 45 s on 16 vCPUs (AMD EPYC).", "Our DFT code, DD-RSH-CAM's screened stand-in single point with band energies (10 atoms, 72 k-points, bands at 4 k-points): 67 s on 16 vCPUs (Intel Xeon).", "Our DFT code, r²SCAN single point (10 atoms, 72 k-points): 7 s on 4 vCPUs (AMD EPYC).", "Our DFT code, HSE06 single point with band energies (10 atoms, 72 k-points, bands at 4 k-points): 72 s on 16 vCPUs (AMD EPYC).", "Our DFT code, r²SCAN single point with band energies (10 atoms, 150 k-points, bands at 4 k-points): 8 s on 4 vCPUs (AMD EPYC).", "Our DFT code, r²SCAN DFPT Γ-point phonons, permittivity and Born charges with their ground state (10 atoms, 120 k-points, further k-points of its own for the field's response): 31 s on 16 vCPUs (AMD EPYC).", "pydefect, finite-size charge corrections, 35 runs: 2 to 4 s each on 4 vCPUs, summing to 83 s.", "Its runs, timed or not, include those on the perfect crystal, and the semilocal search for the defect's structures."]}}